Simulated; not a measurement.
{"formula": "AgIn0.875Ga0.125Se2", "space_group": "I-42d", "property": "random alloy", "of": {"alloy": "AgIn1-xGaxSe2", "x": 0.125}, "method": {"name": "r²SCAN+rVV10 on a special quasirandom cell of 96 atoms, at 0 K and without the entropy of mixing; the gap is HSE06's without spin–orbit coupling, self-consistent on one k-point, plus what a dense mesh adds in the end members, and with degenerate band edges averaged", "program": "The DFT code, and icet 4.0 for the arrangement", "known_error": "In our tests on 14 alloys of tetrahedral semiconductors, the gap (with spin–orbit coupling, where that was calculated) was on average 0.2 eV narrower than the measured one (mostly at low temperature); and six alloys' interaction parameters lay on average 0.03 eV from those fitted to phase diagrams, usually above."}, "notes": ["The gap with spin–orbit coupling is HSE06's, less the 0.04 eV that the coupling takes from the end members' gaps in r²SCAN+rVV10, in proportion.", "In our tests two codes' mixing energies differed by up to 1.3 meV per atom, which here would be 0.05 eV in the interaction parameter.", "The cell holds only 3 Ga atoms, so it is a rough stand-in for a random alloy, above all for the bowing.", "The distances are means over each shared site's 4 nearest atoms.", "The formation energy is relative to fcc Ag, fcc In, α-Ga and trigonal Se."], "structure": {"cell": {"a": 6.099, "c": 11.69}, "sites": [["Ag", "4a", 0, 0, 0], [{"In": 0.875, "Ga": 0.125}, "4b", 0, 0, 0.5], ["Se", "8d", 0.2585, 0.25, 0.125]], "relaxed_in": "r²SCAN+rVV10", "starting_structure": "one between the relaxed AgInSe2 and AgGaSe2, both begun in the structure of AgInSe2, which is a measured one from the Crystallography Open Database"}, "values": {"band_gap_eV": 0.98, "band_gap_with_spin_orbit_eV": 0.94, "gap_type": "direct", "valence_top_at": "Γ", "conduction_bottom_at": "Γ", "bowing_at_this_x_eV": 0.14, "end_members_gaps_in_this_structure_eV": {"AgInSe2": 0.93, "AgGaSe2": 1.44}, "mixing_energy_meV_per_atom": 1.5, "interaction_parameter_eV_per_shared_site": 0.054, "formation_energy_eV_per_atom": -0.499, "density_g_per_cm3": 5.73, "volume_Å3_per_atom": 27.18, "volume_above_vegards_law_percent": -0.1, "mean_nearest_neighbour_distances_Å": {"In–Se": 2.6, "Ga–Se": 2.43}}, "ground_state": {"method": "r²SCAN+rVV10", "program": "dft", "energy_above_hull_meV_per_atom": 1}, "notes_on_the_results": {"notes": ["The structure is the supercell's average, in AgInSe2's symmetry, and the atoms lie up to 0.23 Å from its sites. A learned potential took the relaxation's first steps, and DFT finished it."]}, "run_times": {"this_property": ["r²SCAN+rVV10 single point, 5 runs (8 atoms): from 6 s (75 k-points, spin-polarised, light settings) to 20 s (200 k-points) on 4 vCPUs, summing to 59 s.", "r²SCAN+rVV10 relaxation (8 atoms, 75 k-points, 5 steps): 15 s on 4 vCPUs (Intel Xeon 6975P-C).", "r²SCAN+rVV10 single point with band energies, 3 runs (8 atoms, 5×5×5 k-mesh): from 12 s to 35 s (both of those: bands at 3 k-points) on 4 vCPUs, summing to 62 s.", "The learned potential PET-MAD, first guess at the structure, which DFT may not use (8 atoms): 15 s on 4 vCPUs (AMD EPYC).", "r²SCAN+rVV10 single point, 7 runs (8 atoms): from 11 s (75 k-points, spin-polarised) to 14 s (96 k-points) on 4 vCPUs (AMD EPYC), summing to 89 s.", "r²SCAN+rVV10 relaxation, 2 runs (8 atoms): 11 s (75 k-points, 4 steps) and 18 s (5×5×5 k-mesh, 5 steps) on 4 vCPUs (AMD EPYC).", "r²SCAN+rVV10 relaxation (96 atoms, 2×2×2 k-mesh, 4 steps): 2.7 min on 16 vCPUs (AMD EPYC).", "r²SCAN+rVV10 single point with band energies, 4 runs (8 atoms): from 8 s (12 k-points, bands at 3 k-points) to 18 s (147 k-points, bands at 70 k-points) on 4 vCPUs (AMD EPYC), summing to 46 s.", "r²SCAN+rVV10 single point with band energies (96 atoms, 1 k-point, bands at 1 k-point): 37 s on 16 vCPUs (AMD EPYC).", "The learned potential PET-MAD, relaxations of the shaken end members, with the choice of their supercell (96 atoms): 3.3 min on 4 vCPUs (AMD EPYC).", "HSE06 single point with band energies, 4 runs (8 atoms, bands at 3 k-points): from 22 s (12 k-points) to 28 s (75 k-points) on 16 vCPUs (AMD EPYC), summing to 1.7 min.", "icet and the learned potential PET-MAD, search for a special quasirandom structure, and its relaxation to start DFT from (96 atoms): 51 s on 4 vCPUs (AMD EPYC).", "r²SCAN+rVV10+SOC single point with band energies, 2 runs (8 atoms, 12 k-points, bands at 3 k-points): 23 to 26 s each on 4 vCPUs (AMD EPYC).", "HSE06 single point with unfolded bands (96 atoms, 1 k-point, bands at 1 k-point): 31 min on 32 vCPUs (AMD EPYC).", "Together these used 18 vCPU-hours.", "Its runs, timed or not, include those on its pure end members."]}}